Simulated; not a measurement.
{"formula": "Na2LiZnBr5", "space_group": "Cmc2_1", "property": "effective masses", "method": {"name": "r²SCAN+rVV10 without spin–orbit coupling or phonons, as the bare bands' conductivity masses, averaged over each edge's carriers at 300 K", "program": "The DFT code and BoltzTraP2 26.3.1", "known_error": "In our tests against HSE06 with spin–orbit coupling, r²SCAN's mean masses were 8% off for the electrons of 12 semiconductors and 13% off for the holes of nine, which were mostly too light."}, "notes": ["A carrier's mass is the harmonic mean over directions.", "The distance to the next band is the least at one k-point, among the states within 0.1 eV of the edge.", "Values are capped at 50 mₑ. A heavier mass is only rough, and the interpolation's noise can make it far too light.", "The remaining notes are on the crystal's structure and ground state.", "The gap of a halide in r²SCAN+rVV10 is typically 25 to 35% too narrow, by our tests."], "caution": "The crystal's structure or ground state is in some doubt; see the notes after the results.", "structure": {"cell": {"a": 3.928, "b": 18.466, "c": 12.531}, "sites": [["Na", "4a", 0, 0.1326, 0], ["Na", "4a", 0, 0.1364, 0.3551], ["Li", "4a", 0, 0.2171, 0.7127], ["Zn", "4a", 0, 0.438, 0.1047], ["Br", "4a", 0, 0.0409, 0.7135], ["Br", "4a", 0, 0.2988, 0.3471], ["Br", "4a", 0, 0.3534, 0.6818], ["Br", "4a", 0, 0.3138, 0.0461], ["Br", "4a", 0, 0.4959, 0.4441]], "relaxed_in": "r²SCAN+rVV10", "starting_structure": "a calculated one from the Alexandria database"}, "values": {"electron_mass_mₑ": 0.37, "electron_masses_by_direction_mₑ": {"along a": 0.25, "along c": 0.35, "along b": 0.7}, "electron_density_of_states_mass_mₑ": 0.38, "effective_density_of_conduction_states_at_300_K_per_cm3": 5.9e+18, "conduction_bottom_at": "Γ", "distance_to_the_next_conduction_band_eV": 0.87, "hole_mass_mₑ": 2.1, "hole_masses_by_direction_mₑ": {"along a": 0.73, "along b": 29, "along c": "over 50"}, "hole_density_of_states_mass_mₑ": 6.3, "effective_density_of_valence_states_at_300_K_per_cm3": 3.9e+20, "valence_top_at": "Γ", "distance_to_the_next_valence_band_eV": 0.0}, "ground_state": {"method": "r²SCAN+rVV10", "program": "dft", "energy_above_hull_meV_per_atom": 37, "magnetic_order": "none"}, "notes_on_the_results": {"notes": ["Holes, whose edge lies at Γ: 0.73 mₑ along a, 28.8 along b and 110 along c, with a harmonic mean of 2.11. Their density-of-states mass, with all bands and valleys, is 6.25 mₑ. At the edge's own wavevector, the next band lies 0.01 eV lower. Among the states within 0.1 eV of the edge, that vertical distance falls to zero.", "The remaining notes are on the crystal's structure and ground state.", "The crystal's relaxation moved far from the starting structure."]}, "run_times": {"this_property": ["r²SCAN+rVV10 single point with band energies, 6 runs (18 atoms, 20 k-points): from 5 s (bands at 34 k-points) to 84 s (bands at 320 k-points) on 16 vCPUs, summing to 3.5 min.", "r²SCAN+rVV10 single point with band energies (18 atoms, 20 k-points, bands at 1 k-point): 14 s on 4 vCPUs (Intel Xeon).", "BoltzTraP2, band interpolation and Boltzmann transport (18 atoms, 12 bands, 391 irreducible k-points): 10 s on 4 vCPUs (AMD EPYC).", "Together these used 58 vCPU-minutes."]}}